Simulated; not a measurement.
{"title": "HF breaking the Si–Si back bond of (*Si)₃SiF, with a second HF as the proton's relay, on Si(111), with one H on each top Si atom", "sort": "cleavage of a back bond", "process": "chemical etching, by neutral molecules or atoms in a vacuum, with no ions, light or solvent", "equation": "(*Si)₃SiF + HF(g) + HF(g) → (*Si)₂SiF₂ + *SiH + HF(g)", "notation": "A star marks an atom that is bound to the rest of the solid, a dot a dangling bond, and (g) one molecule or atom in the gas.", "surface": "Si(111), with one H on each top Si atom. On the reacting Si atom, F took the place of H.", "molecules": ["HF, hydrogen fluoride"], "series": [{"series": "A molecule breaks one of a surface atom's bonds (the etchant: HF; the surface: Si(111), with one H on each top Si atom; the site: 1; the bond: to *Si (a back bond); the atom's end groups: F; the atom's bonds to the solid: 3)", "what_changes": "the proton's relay", "here": "HF"}, {"series": "A molecule breaks one of a surface atom's bonds (the etchant: HF; the proton's relay: HF; the atom's end groups: F; the atom's bonds to the solid: 3; the kind of bond: one to the solid)", "what_changes": "the surface and its site, and where an atom has unlike bonds the one that breaks", "here": "Si(111), with one H on each top Si atom; site 1; (*Si)₃SiF; bond to *Si (a back bond)"}, {"series": "A molecule breaks one of a surface atom's bonds (the etchant: HF; the proton's relay: HF; the surface: Si(111), with one H on each top Si atom; the site: 1; the atom's end groups at first: F; the kind of bond: one to the solid; the earlier steps' gas: HF)", "what_changes": "the number of earlier steps on that atom", "here": "0, (*Si)₃SiF, bond to *Si (a back bond)"}], "method": {"slab": "The slab was cut from the bulk crystal, with 3 bilayers and an H-capped back. The lowest bilayer and its H are held. For this record DFT relaxed all but the 27 held atoms of the slab's 72 (Si₅₄H₁₇F), in a periodic cell of 11.53 by 11.53 Å at 120° (1.15 nm²) that is 27.5 Å high.", "dft": "Plane-wave PAW DFT, with a cutoff of 570 eV (around which the plane waves fade out), a 2×2 mesh of k-points shifted from Γ by 0.5 and 0.5 of a step, Gaussian smearing of 0.01 eV and a dipole correction. Each gas is one molecule in a box, at the same cutoff. Structures were converged on r²SCAN+rVV10's own forces, to 0.03 eV/Å unless a doubt says otherwise, by our optimiser, in which a learned potential only chooses the next point. Each energy is then a single point with a search for lower electronic states, magnetic ones included. The values in HSE06-D3(BJ), rev-vdW-DF2, RPBE and ωB97M-V are such single points on r²SCAN+rVV10's structures, and not those methods' own minima or saddles. RPBE has no dispersion term, so can put a state that dispersion binds, as it does a large adsorbed molecule, far too high.", "search": "Paths were searched with the potential PET-MAD (PET-MAD-S 1.6, learned from r²SCAN without spin), with D3(BJ) added. From 3 choices of reacting atoms it relaxed 163 poses with the bonds half made, tried to climb from 13 of them to saddles, and drove the bonds from 16 other starts, and found 28 paths, repeats included. 5 of the lowest paths were then tried in DFT. The record gives one that runs downhill from the gas if there is one, and otherwise the lowest, preferring those without side reactions. Each saddle has a negative curvature in DFT, and was followed down on both sides. A lower path, or another reaction altogether, may exist. Any barrier between the gas and the path's start wasn't searched for in DFT. Beside those counts, a second search from 34 new starts, with another learned potential, offered DFT two further paths. The path that is given came from it. The lowest product was also sought by a second search, from new starts.", "clusters": "A value “on a cluster” is the slab's in ωB97M-V, plus the named method's less ωB97M-V's on H17F3Si7, which is cut from each structure around the reacting atoms, with H on its 13 cut bonds. A gas is its own cluster. Those runs are the DFT code's, all-electron and scalar-relativistic, with the functionals in x2c-TZVPPall with added diffuse functions, and with no counterpoise correction. CCSD(T) is on restricted Hartree–Fock orbitals, with a frozen core and frozen natural orbitals, in x2c-TZVPPall, and MP2 adds the step to x2c-QZVPPall with diffuse functions, without extrapolating. Whatever the cluster leaves out, such as most of a molecule's binding by dispersion, stays the hybrid's. As a test of the cut, the change from r²SCAN+rVV10 to ωB97M-V in the barrier differs by 0.01 eV between cluster and slab, or 1% of that value.", "zero_point_terms": "They are harmonic, from the vibrations of 14 atoms at and around the reacting bonds, with all the others held.", "warnings": "The optimiser's points go through the program's interface for dynamics, which can warn of a trajectory's energy whenever the search jumps to an unrelated structure. A real change of electronic state at a given structure shows against its single point, and is then listed as a doubt."}, "known_errors": ["Where 17 saddles from the same search were set against experiments, mostly for small molecules on silicon and metals, r²SCAN+rVV10's energy from the gas was off by 0.38 eV on average (70% of their mean size), and too low in 16. Against seven measured activation energies of eliminations from silanes, halodisilanes and germanes in the gas, r²SCAN+rVV10 with zero-point terms was off by 0.18 eV on average (8%), and missed our mark on the changes between like reactions (0.28 eV off, or about 100% of their mean size). On those molecules ωB97M-V (7%) and CCSD(T) (5%) met our marks. The highest step of one atom's removal didn't predict the measured activation energies of eight whole etches of Si and SiO₂, and missed our mark. Three of those, all by halogens or their atoms, had a stage for which no path to a stable product was found, and the other five were off by 0.8 eV on average (about 80%).", "In a random 44 steps with a whole barrier, a harder search from another seed moved that by a mean 0.04 eV (3%), and lowered no highest saddle by over 0.05 eV, but in two it found only a barrier 0.3 or 0.5 eV (5 or 48%) higher. Of eight with a partial or stray path, it lowered one by 1.05 eV (75% of those barriers' mean). Of 11 with no barrier, it gave a saddle in one. ", "Energies are electronic ones, extrapolated to no smearing, with no zero-point, thermal or entropy terms and no spin–orbit coupling. They hold for this slab and coverage, and the slab's size wasn't varied for this case."], "reacting_bonds": {"mechanism_searched": "The reacting Si atom gains F, and the Si atom from which it parts gains H. The proton goes by way of a second HF, which takes it and gives up one of its own.", "site_and_mechanism": "by a relay", "bonds_to_form": ["Si46–F73", "F75–H74", "Si43–H76"], "bonds_to_break": ["F73–H74", "F75–H76", "Si46–Si43"]}, "outcome": "Two saddles were found on the path. On its path the second molecule reacts by itself, and relays no proton, and the first only takes its place afterwards.", "values": [{"quantity": "barrier", "definition": "The energy of saddle 1 less that of the path's start. It's the path's largest rise from a minimum to a later saddle.", "eV": {"r²SCAN+rVV10": 1.88, "CCSD(T) on a cluster": 2.26, "HSE06-D3(BJ)": 2.14, "rev-vdW-DF2": 1.81, "RPBE": 2.09, "ωB97M-V": 2.12}, "agreement": "The slab's 4 methods with dispersion span 0.33 eV, or 18% of r²SCAN+rVV10's value.", "zero_point_term_to_add_eV": {"r²SCAN+rVV10": -0.14}}, {"quantity": "saddle's energy from the gas", "definition": "The energy of saddle 1 less that of the reactants apart. It's negative where the saddle lies below the gas's level.", "eV": {"r²SCAN+rVV10": 1.15, "CCSD(T) on a cluster": 1.64, "HSE06-D3(BJ)": 1.49, "rev-vdW-DF2": 1.16, "RPBE": 1.84, "ωB97M-V": 1.44}, "agreement": "The slab's 4 methods with dispersion agree on the sign, and span 0.34 eV, or 30% of r²SCAN+rVV10's value. RPBE, without dispersion, has the same sign as r²SCAN+rVV10.", "zero_point_term_to_add_eV": {"r²SCAN+rVV10": 0.01}}, {"quantity": "reverse barrier", "definition": "The energy of saddle 1 less that of the path's end. It's the largest such rise on the way back from the path's end.", "eV": {"r²SCAN+rVV10": 2.05, "CCSD(T) on a cluster": 2.4, "HSE06-D3(BJ)": 2.14, "rev-vdW-DF2": 1.89, "RPBE": 1.94, "ωB97M-V": 2.33}, "agreement": "The slab's 4 methods with dispersion span 0.44 eV, or 21% of r²SCAN+rVV10's value.", "zero_point_term_to_add_eV": {"r²SCAN+rVV10": -0.08}}, {"quantity": "adsorption energy", "definition": "The energy of the path's start less that of the reactants apart. It's negative where the gas binds, before it reacts. Only places near the reacting sites were searched.", "eV": {"r²SCAN+rVV10": -0.73, "CCSD(T) on a cluster": -0.62, "HSE06-D3(BJ)": -0.65, "rev-vdW-DF2": -0.65, "RPBE": -0.25, "ωB97M-V": -0.67}, "agreement": "The slab's 4 methods with dispersion agree on the sign, and span 0.08 eV, or 11% of r²SCAN+rVV10's value. RPBE, without dispersion, has the same sign as r²SCAN+rVV10.", "zero_point_term_to_add_eV": {"r²SCAN+rVV10": 0.15}}, {"quantity": "reaction energy", "definition": "The energy of the products apart less that of the reactants apart. It's negative where the step releases energy. The surface after was relaxed from this path's end, and may not be in its lowest form.", "eV": {"r²SCAN+rVV10": -0.63, "CCSD(T) on a cluster": -0.54, "HSE06-D3(BJ)": -0.41, "rev-vdW-DF2": -0.49, "RPBE": -0.03, "ωB97M-V": -0.65}, "agreement": "The slab's 4 methods with dispersion agree on the sign, and span 0.24 eV, or 38% of r²SCAN+rVV10's value.", "zero_point_term_to_add_eV": {"r²SCAN+rVV10": 0.03}}, {"quantity": "reaction energy before anything leaves", "definition": "The energy of the path's end less that of the reactants apart.", "eV": {"r²SCAN+rVV10": -0.89, "CCSD(T) on a cluster": -0.76, "HSE06-D3(BJ)": -0.65, "rev-vdW-DF2": -0.73, "RPBE": -0.1, "ωB97M-V": -0.89}, "agreement": "The slab's 4 methods with dispersion agree on the sign, and span 0.24 eV, or 27% of r²SCAN+rVV10's value. RPBE, without dispersion, has the same sign as r²SCAN+rVV10.", "zero_point_term_to_add_eV": {"r²SCAN+rVV10": 0.09}}, {"quantity": "desorption energy of what leaves", "definition": "The energy of the products apart less that of the path's end. It includes the surface's relaxation afterwards, and no barrier to it was searched for.", "eV": {"r²SCAN+rVV10": 0.26, "CCSD(T) on a cluster": 0.22, "HSE06-D3(BJ)": 0.24, "rev-vdW-DF2": 0.24, "RPBE": 0.07, "ωB97M-V": 0.23}, "agreement": "The slab's 4 methods with dispersion agree on the sign, and span 0.03 eV, or 12% of r²SCAN+rVV10's value. RPBE, without dispersion, has the same sign as r²SCAN+rVV10.", "zero_point_term_to_add_eV": {"r²SCAN+rVV10": -0.06}}], "rate_constants": {"about": "log₁₀ of rates in s⁻¹ over one saddle at one site, by harmonic transition-state theory. Each takes its method's energies, and r²SCAN+rVV10's quantum vibrations of the atoms that the zero-point terms cover, with those under 50 cm⁻¹ raised to that. The spread is that of the methods with dispersion. It isn't the whole error, since tunnelling, other paths, anharmonic motion and the other atoms' entropy are left out. None is given where a barrier is too low for the theory, or from a molecule that the method binds by under 3kT. They haven't been checked against measurements, and aren't rates of growth or etching.", "tables": [{"of": "From the path's start over saddle 1. The molecule can desorb instead, so this doesn't rank gases by how readily they react.", "rates": [{"celsius": 25, "log10_per_second": {"r²SCAN+rVV10": -17.1, "CCSD(T) on a cluster": -23.5, "HSE06-D3(BJ)": -21.5, "rev-vdW-DF2": -15.9, "RPBE": -20.6, "ωB97M-V": -21.1}, "spread_in_decades": 7.6}, {"celsius": 250, "log10_per_second": {"r²SCAN+rVV10": -4.4, "CCSD(T) on a cluster": -8.0, "HSE06-D3(BJ)": -6.9, "rev-vdW-DF2": -3.7, "RPBE": null, "ωB97M-V": -6.7}, "spread_in_decades": 4.3}, {"celsius": 600, "log10_per_second": {"r²SCAN+rVV10": 2.4, "CCSD(T) on a cluster": 0.2, "HSE06-D3(BJ)": 0.8, "rev-vdW-DF2": 2.7, "RPBE": null, "ωB97M-V": 1.0}, "spread_in_decades": 2.5}]}, {"of": "Backwards from the path's end over saddle 1. The molecule can desorb instead, so this doesn't rank gases by how readily they react.", "rates": [{"celsius": 25, "log10_per_second": {"r²SCAN+rVV10": -20.5, "CCSD(T) on a cluster": -26.4, "HSE06-D3(BJ)": -22.1, "rev-vdW-DF2": -17.8, "RPBE": null, "ωB97M-V": -25.3}, "spread_in_decades": 8.6}, {"celsius": 250, "log10_per_second": {"r²SCAN+rVV10": -6.1, "CCSD(T) on a cluster": -9.5, "HSE06-D3(BJ)": -7.0, "rev-vdW-DF2": -4.6, "RPBE": null, "ωB97M-V": -8.8}, "spread_in_decades": 4.9}]}]}, "notes": ["Where two minima follow each other on the path, the saddle between them wasn't located. They can differ in conformation or in bonding.", "A separate search over sites and conformers found no product of this equation alone that lies more than 0.05 eV below this path's."], "states": {"about": "All of these are r²SCAN+rVV10's, unless a key names another method. An atom's number is its place in the cell, and a bonded neighbour is any atom within about 1.3 times the sum of the covalent radii, which at a saddle can be a mere contact. Energies count from the surface before the step, with any arriving gas far away. An imaginary wavenumber is from DFT's curvature along a direction that the optimiser's model gave, so its size is a lower limit. Stiff vibrations are the harmonic ones above 1300 cm⁻¹, of the atoms around the reacting bonds alone. Bader's charges are left out where their basins were doubtful, and on a slab with covalent bonds between like atoms, where their signs can mislead. Löwdin's are on another scale, and are too positive by the electrons that their orbitals miss, as their mean shows. A slab's gap and edges are those of the whole thin slab at its k-points, surface states and underside included, so they aren't the material's own. Those points omit Γ, so they can overstate even the slab's gap, and serve only to compare states. Where a molecule has no bound empty level, its LUMO is a state of its box. The dipole is the whole cell's, and is positive where its positive end is on top.", "in_order": [{"state": "the surface before the step", "is": "a minimum", "lengths_Å": {"Si46–Si43": 2.35}, "stiff_vibrations_per_cm": [2151, 2154], "bonded_neighbours_Å": {"Si43": "Si47 2.35, Si52 2.35, Si46 2.35, Si28 2.35", "Si46": "F72 1.62, Si37 2.35, Si45 2.35, Si43 2.35"}, "loewdin_charges_e": {"Si43": -0.02, "Si46": 0.7, "mean of all atoms": 0.04}, "gap_eV": {"r²SCAN+rVV10": 1.41, "HSE06-D3(BJ)": 1.84}, "band_edges_from_the_vacuum_eV": {"r²SCAN+rVV10": {"highest_filled": -5.24, "lowest_empty": -3.83}, "HSE06-D3(BJ)": {"highest_filled": -5.48, "lowest_empty": -3.65}}, "dipole_e_Å": -0.13}, {"state": "the first arriving gas", "is": "a molecule of HF", "lengths_Å": {"F73–H74": 0.92}, "stiff_vibrations_per_cm": [4095], "bonded_neighbours_Å": {"F73": "H74 0.92", "H74": "F73 0.92"}, "loewdin_charges_e": {"F73": -0.46, "H74": 0.53, "mean of all atoms": 0.04}, "homo_lumo_gap_eV": {"r²SCAN+rVV10": 9.73, "HSE06-D3(BJ)": 10.74}}, {"state": "the second arriving gas", "is": "a molecule of HF", "lengths_Å": {"F75–H76": 0.92}, "stiff_vibrations_per_cm": [4095], "bonded_neighbours_Å": {"F75": "H76 0.92", "H76": "F75 0.92"}, "loewdin_charges_e": {"F75": -0.46, "H76": 0.53, "mean of all atoms": 0.04}, "homo_lumo_gap_eV": {"r²SCAN+rVV10": 9.73, "HSE06-D3(BJ)": 10.74}}, {"state": "the path's start", "is": "a minimum", "energy_eV": -0.73, "lengths_Å": {"Si46–F73": 5.17, "F75–H74": 1.67, "Si43–H76": 3.59, "F73–H74": 0.94, "F75–H76": 0.94, "Si46–Si43": 2.34}, "stiff_vibrations_per_cm": [2182, 2186, 3597, 3737], "bonded_neighbours_Å": {"Si43": "Si46 2.34, Si47 2.35, Si52 2.35, Si28 2.36", "Si46": "F72 1.66, Si43 2.34, Si37 2.34, Si45 2.34", "F73": "H74 0.94", "H74": "F73 0.94", "F75": "H76 0.94", "H76": "F75 0.94"}, "loewdin_charges_e": {"Si43": -0.03, "Si46": 0.65, "F73": -0.48, "H74": 0.49, "F75": -0.45, "H76": 0.5, "mean of all atoms": 0.04}, "gap_eV": {"r²SCAN+rVV10": 1.41, "HSE06-D3(BJ)": 1.83}, "dipole_e_Å": -0.3}, {"state": "saddle 1", "is": "a saddle", "energy_eV": 1.15, "lengths_Å": {"Si46–F73": 3.62, "F75–H74": 1.55, "Si43–H76": 1.67, "F73–H74": 0.95, "F75–H76": 1.44, "Si46–Si43": 2.72}, "angles_deg": {"H74–F73–Si46": 47, "Si43–Si46–F73": 66, "F73–H74–F75": 163, "H76–F75–H74": 89, "F75–H76–Si43": 158, "Si46–Si43–H76": 37}, "imaginary_wavenumber_per_cm": 619, "stiff_vibrations_per_cm": [1429, 2205, 2206, 3382], "bonded_neighbours_Å": {"Si43": "H76 1.67, Si47 2.34, Si52 2.37, Si28 2.38, Si46 2.72", "Si46": "F72 1.60, H76 1.72, Si45 2.34, Si37 2.35, Si43 2.72", "F73": "H74 0.95", "H74": "F73 0.95", "F75": "none", "H76": "Si43 1.67, Si46 1.72"}, "loewdin_charges_e": {"Si43": 0.1, "Si46": 0.88, "F73": -0.5, "H74": 0.47, "F75": -0.54, "H76": 0.13, "mean of all atoms": 0.04}, "gap_eV": {"r²SCAN+rVV10": 1.42, "HSE06-D3(BJ)": 1.85}, "dipole_e_Å": -0.58}, {"state": "intermediate 1", "is": "a minimum", "energy_eV": -0.89, "lengths_Å": {"Si46–F73": 3.77, "F75–H74": 1.76, "Si43–H76": 1.5, "F73–H74": 0.93, "F75–H76": 2.31, "Si46–Si43": 3.31}, "other_bonds_since_the_reactants": "Si46–F75 formed"}, {"state": "intermediate 2", "is": "a minimum", "energy_eV": -0.89, "lengths_Å": {"Si46–F73": 3.74, "F75–H74": 1.76, "Si43–H76": 1.5, "F73–H74": 0.93, "F75–H76": 2.31, "Si46–Si43": 3.31}, "stiff_vibrations_per_cm": [2059, 2164, 2178, 3885], "bonded_neighbours_Å": {"Si43": "H76 1.50, Si28 2.31, Si47 2.33, Si52 2.33", "Si46": "F72 1.62, F75 1.63, Si37 2.35, Si45 2.36", "F73": "H74 0.93", "H74": "F73 0.93", "F75": "Si46 1.63", "H76": "Si43 1.50"}, "loewdin_charges_e": {"Si43": 0.19, "Si46": 1.16, "F73": -0.47, "H74": 0.49, "F75": -0.47, "H76": -0.12, "mean of all atoms": 0.04}, "gap_eV": {"r²SCAN+rVV10": 1.41, "HSE06-D3(BJ)": 1.84}, "dipole_e_Å": -0.4, "other_bonds_since_the_reactants": "Si46–F75 formed"}, {"state": "saddle 2", "is": "a saddle", "energy_eV": 0.11, "lengths_Å": {"Si46–F73": 1.93, "F75–H74": 1.15, "Si43–H76": 1.52, "F73–H74": 1.15, "F75–H76": 2.46, "Si46–Si43": 3.25}, "angles_deg": {"H74–F73–Si46": 77, "Si43–Si46–F73": 73, "F73–H74–F75": 138, "H76–F75–H74": 79, "F75–H76–Si43": 108, "Si46–Si43–H76": 13}, "imaginary_wavenumber_per_cm": 501, "stiff_vibrations_per_cm": [1817, 2012, 2164, 2167], "bonded_neighbours_Å": {"Si43": "H76 1.52, Si47 2.32, Si52 2.32, Si28 2.33", "Si46": "F72 1.61, F75 1.93, F73 1.93, H76 1.80, Si37 2.38, Si45 2.38", "F73": "H74 1.15, Si46 1.93", "H74": "F73 1.15, F75 1.15", "F75": "H74 1.15, Si46 1.93", "H76": "Si43 1.52, Si46 1.80"}, "loewdin_charges_e": {"Si43": 0.2, "Si46": 1.15, "F73": -0.44, "H74": 0.47, "F75": -0.44, "H76": -0.12, "mean of all atoms": 0.04}, "gap_eV": {"r²SCAN+rVV10": 1.39, "HSE06-D3(BJ)": 1.82}, "dipole_e_Å": -0.13}, {"state": "the path's end", "is": "a minimum", "energy_eV": -0.89, "lengths_Å": {"Si46–F73": 1.63, "F75–H74": 0.93, "Si43–H76": 1.5, "F73–H74": 1.76, "F75–H76": 4.41, "Si46–Si43": 3.31}, "stiff_vibrations_per_cm": [2057, 2164, 2179, 3883], "bonded_neighbours_Å": {"Si43": "H76 1.50, Si28 2.31, Si52 2.33, Si47 2.33", "Si46": "F72 1.62, F73 1.63, Si45 2.35, Si37 2.36", "F73": "Si46 1.63", "H74": "F75 0.93", "F75": "H74 0.93", "H76": "Si43 1.50"}, "loewdin_charges_e": {"Si43": 0.19, "Si46": 1.16, "F73": -0.47, "H74": 0.49, "F75": -0.47, "H76": -0.12, "mean of all atoms": 0.04}, "gap_eV": {"r²SCAN+rVV10": 1.41, "HSE06-D3(BJ)": 1.84}, "dipole_e_Å": -0.4}, {"state": "the surface after the step", "is": "a minimum", "lengths_Å": {"Si46–F73": 1.61, "Si43–H76": 1.5, "Si46–Si43": 3.3}, "stiff_vibrations_per_cm": [2076, 2165, 2167], "bonded_neighbours_Å": {"Si43": "H76 1.50, Si28 2.31, Si52 2.33, Si47 2.33", "Si46": "F73 1.61, F72 1.62, Si45 2.36, Si37 2.36", "F73": "Si46 1.61", "H76": "Si43 1.50"}, "loewdin_charges_e": {"Si43": 0.19, "Si46": 1.19, "F73": -0.48, "H76": -0.11, "mean of all atoms": 0.04}, "gap_eV": {"r²SCAN+rVV10": 1.41, "HSE06-D3(BJ)": 1.84}, "band_edges_from_the_vacuum_eV": {"r²SCAN+rVV10": {"highest_filled": -5.34, "lowest_empty": -3.93}, "HSE06-D3(BJ)": {"highest_filled": -5.6, "lowest_empty": -3.76}}, "dipole_e_Å": -0.2}, {"state": "the leaving gas", "is": "a molecule of HF", "lengths_Å": {"F75–H74": 0.92}, "stiff_vibrations_per_cm": [4092], "bonded_neighbours_Å": {"H74": "F75 0.92", "F75": "H74 0.92"}, "loewdin_charges_e": {"H74": 0.53, "F75": -0.46, "mean of all atoms": 0.04}, "homo_lumo_gap_eV": {"r²SCAN+rVV10": 9.74, "HSE06-D3(BJ)": 10.74}}]}, "structures": {"about": "Positions in Å of the reacting groups and the atoms that hold them, with the vacuum along +z. The minima and saddles are r²SCAN+rVV10's. The slab is periodic in its plane, so two bonded atoms may be printed a cell apart.", "the path's start": "Si28 1.92 5.55 11.42; Si37 5.78 5.56 13.77; Si43 1.90 5.56 13.77; Si45 3.84 2.20 13.77; Si46 3.84 4.44 14.46; Si47 1.94 7.78 14.54; Si52 -0.01 4.41 14.54; F72 3.82 4.45 16.12; F73 0.00 6.65 17.14; H74 0.77 6.18 17.41; F75 2.13 5.32 17.84; H76 2.76 5.01 17.21", "saddle 1": "Si28 1.95 5.52 11.44; Si37 5.73 5.60 13.70; Si43 1.82 5.62 13.82; Si45 3.85 2.15 13.79; Si46 4.03 4.31 14.67; Si47 1.93 7.82 14.59; Si52 -0.12 4.47 14.55; F72 4.58 4.45 16.17; F73 1.96 5.60 17.35; H74 2.08 4.72 16.99; F75 2.27 3.54 16.01; H76 2.34 4.48 14.91", "saddle 2": "Si28 1.89 5.57 11.34; Si37 5.82 5.52 13.83; Si43 1.77 5.64 13.66; Si45 3.89 2.19 13.83; Si46 4.30 4.18 15.08; Si47 1.93 7.79 14.52; Si52 -0.01 4.42 14.52; F72 5.25 3.63 16.26; F73 2.75 3.83 16.19; H74 3.06 4.89 16.50; F75 3.83 5.69 16.19; H76 3.05 4.89 13.99", "the path's end": "Si28 1.86 5.58 11.30; Si37 5.85 5.54 13.86; Si43 1.84 5.60 13.61; Si45 3.90 2.14 13.85; Si46 4.41 4.10 15.05; Si47 1.97 7.73 14.51; Si52 0.06 4.41 14.51; F72 5.37 3.55 16.23; F73 3.28 4.72 16.05; H74 3.62 5.99 17.22; F75 3.91 6.77 17.63; H76 3.14 4.84 13.75"}, "run_times": ["r²SCAN+rVV10 relaxation, with the learned potential PET-MAD choosing the steps, 10 runs (72 to 76 atoms): 26 to 96 s each on 16 vCPUs (AMD EPYC, Intel Xeon).", "r²SCAN+rVV10 single point, with a search for lower electronic states, 16 runs (72 to 76 atoms): 39 to 183 s each on 16 vCPUs (AMD EPYC, Intel Xeon).", "search for the step's paths with the learned potential PET-MAD and D3(BJ) (76 atoms): 2,199 s on 16 vCPUs (AMD EPYC).", "starts for a second search with the learned potential PET-MAD and D3(BJ) (76 atoms): 199 s on 8 vCPUs (AMD EPYC).", "searches for saddles and their ends with a learned potential, and not DFT (76 atoms): 50 s on one shared H100.", "single points on a second search's paths with the learned potential PET-MAD and D3(BJ) (76 atoms): 91 s on 4 vCPUs (AMD EPYC).", "r²SCAN+rVV10 relaxation of a molecule in the DFT code, with the learned potential PET-MAD choosing the steps, 2 runs (2 atoms): 11 to 17 s each on 8 vCPUs (AMD EPYC).", "r²SCAN+rVV10 single point of a molecule in the DFT code, with a search for lower electronic states, 2 runs (2 atoms): 17 to 18 s each on 8 vCPUs (AMD EPYC).", "r²SCAN+rVV10 search for saddles and their ends in the DFT code, with the learned potential PET-MAD choosing the steps (76 atoms): 883 s on 16 vCPUs (AMD EPYC).", "search for the lowest product with the learned potential PET-MAD and D3(BJ), 2 runs (74 to 76 atoms): 104 to 144 s each on 16 vCPUs (Intel Xeon).", "first guesses at the step's saddles with the learned potential PET-MAD and D3(BJ) (74 atoms): 120 s on 16 vCPUs (Intel Xeon).", "relaxations with a learned potential, and not DFT (74 atoms): 40 s on one shared H100.", "checks of the proposed structures with the learned potential PET-MAD and D3(BJ) (74 atoms): 18 s on 8 vCPUs (AMD EPYC).", "rev-vdW-DF2 single point of a molecule in the DFT code, with a search for lower electronic states, 2 runs (2 atoms): 9 to 11 s each on 8 vCPUs (AMD EPYC).", "RPBE single point of a molecule in the DFT code, with a search for lower electronic states, 2 runs (2 atoms): 6 to 7 s each on 8 vCPUs (AMD EPYC).", "HSE06-D3(BJ) single point of a molecule in the DFT code, with a search for lower electronic states, 2 runs (2 atoms): 11 to 12 s each on 8 vCPUs (AMD EPYC).", "ωB97M-V single point of a molecule in the DFT code, with a search for lower electronic states, 2 runs (2 atoms): 30 to 33 s each on 8 vCPUs (AMD EPYC).", "rev-vdW-DF2 single point, with a search for lower electronic states (72 atoms): 32 s on 16 vCPUs (AMD EPYC).", "RPBE single point, with a search for lower electronic states (72 atoms): 26 s on 16 vCPUs (AMD EPYC).", "HSE06-D3(BJ) single point, with a search for lower electronic states (72 atoms): 16 s on one H100.", "ωB97M-V single point, with a search for lower electronic states (72 atoms): 52 s on one H200.", "rev-vdW-DF2 single points on 6 structures in the DFT code, with a search for lower electronic states (76 atoms): 257 s on 16 vCPUs (AMD EPYC).", "RPBE single points on 6 structures in the DFT code, with a search for lower electronic states (76 atoms): 168 s on 16 vCPUs (AMD EPYC).", "HSE06-D3(BJ) single points on 6 structures in the DFT code, with a search for lower electronic states (76 atoms): 91 s on one H100.", "ωB97M-V single points on 6 structures in the DFT code, with a search for lower electronic states (76 atoms): 248 s on one H200.", "r²SCAN+rVV10 force constants by finite differences in the DFT code, 7 runs (72 to 76 atoms): 344 to 674 s each on 16 vCPUs (AMD EPYC).", "r²SCAN+rVV10 force constants by finite differences in the DFT code, 2 runs (2 atoms): 25 to 29 s each on 8 vCPUs (AMD EPYC).", "single points of a molecule or a capped cluster in HSE06-D3(BJ), ωB97M-V, r²SCAN+rVV10, in a triple-zeta basis, in the DFT code, 9 runs (2 to 27 atoms): 3 to 30 s each on 8 vCPUs (AMD EPYC).", "CCSD(T) of a molecule or a capped cluster in a triple-zeta basis, with MP2 in a quadruple-zeta one, in the DFT code (23 atoms): 121 s on 16 vCPUs (AMD EPYC).", "CCSD(T) of a molecule or a capped cluster in a triple-zeta basis, with MP2 in a quadruple-zeta one, in the DFT code, 2 runs (2 atoms): 4 s each on 8 vCPUs (AMD EPYC).", "CCSD(T) of a molecule or a capped cluster in a triple-zeta basis, with MP2 in a quadruple-zeta one, in the DFT code, 6 runs (25 to 27 atoms): 64 to 130 s each on 32 vCPUs (AMD EPYC)."]}